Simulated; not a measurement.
{"formula": "Ba3NiNb2O9", "space_group": "P-3m1", "property": "magnetic ground state among collinear orders", "method": {"name": "r²SCAN+U (U = 2.4 eV on Ni)", "program": "dft", "known_error": "On oxides and halides with a U in our tests, it told rightly whether a magnet has a net moment or is an antiferromagnet in 158 of 184, missed measured ordered moments by 0.3 μB on average, and gave an order to 10 of 11 that really have none."}, "notes": ["The moments are spins alone, and a site's is that within a sphere whose radius is about 0.4 of its atom's shortest bond.", "A label such as O2 counts that element's sites, in the structure's order.", "In our tests on oxides of divalent Mn or Ni, the gap in r²SCAN with a U was mostly too narrow, by up to 1.8 eV.", "The nearest spins form triangles, whose three spins can't all be opposed. So a non-collinear order, which this search leaves out, may be lower."], "caution": "Some of these results are doubtful; see the notes after them.", "structure": {"cell": {"a": 5.767, "c": 7.084}, "sites": [["Ba", "1a", 0, 0, 0], ["Ba", "2d", "1/3", "2/3", 0.3356], ["Ni", "1b", 0, 0, 0.5], ["Nb", "2d", "1/3", "2/3", 0.8214], ["O", "3e", 0.5, 0, 0], ["O", "6i", 0.1714, 0.8286, 0.6741]], "relaxed_in": "r²SCAN+U (U = 2.4 eV on Ni)", "starting_structure": "a calculated one from the Open Quantum Materials Database"}, "values": {"magnetic_order": "antiferromagnetic", "kind_of_order_is_decided_in_this_method": true, "net_moment_μB_per_formula_unit": 0.0, "site_moments_μB": {"Ni": [1.73, -1.73], "O2": [0.03, -0.03]}, "list_of_orders": [{"order": "the ground state's order (spins opposed in 2/3 of the Ni–Ni pairs at 5.77 Å and all at 7.08 Å)", "energy_meV_per_magnetic_atom": -1.4}, {"order": "spins opposed in 2/3 of the Ni–Ni pairs at 5.77 Å and none at 7.08 Å", "energy_meV_per_magnetic_atom": -1.3}, {"order": "spins opposed in none of the Ni–Ni pairs at 5.77 Å and all at 7.08 Å", "energy_meV_per_magnetic_atom": -0.8}, {"order": "parallel spins", "energy_meV_per_magnetic_atom": 0}]}, "measured": ["Measured: saturation moment per atom 0.1467 μB (polycrystal, in a saturating field, 1.4 K, high-field DC magnetization)."], "ground_state": {"method": "r²SCAN+U", "program": "dft", "energy_above_hull_meV_per_atom": 0}, "notes_on_the_results": {"notes": ["By their coarse meshes of k-points, the list's energies can be several meV off.", "Spins are opposed in 2/3 of the Ni–Ni pairs at 5.77 Å and in all at 7.08 Å. The spins form alternating (011) layers, 4.1 Å apart.", "This is the lowest state found from five collinear starts. The list's distances and energies, per Ni, are from rougher runs with fewer k-points, on the structure relaxed from parallel spins. With the full k-points, and relaxed only where that promised a gain, this state lies 1.4 meV per Ni below parallel spins. Relaxing this order promised next to no gain, so its structure is the one to which the parallel start relaxed. The list leaves out the state without moments, which lies at +2648."]}}